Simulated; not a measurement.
{"material": "amorphous C₃₆Si₂₉H₂₆N₉ at 1.934 g/cm³", "nominal_atomic_percent": {"C": 36.0, "H": 26.0, "N": 9.0, "Si": 29.0}, "how_its_cells_were_made": "Learned potentials (NEPs) cooled 6 melts of about 122 atoms (starting temperature 3500 to 4000 K) at 8.1 to 130 K/ps, at the stated density. Of several coolings of each, the amorphous one of lowest energy was annealed by the learned potential PET-MAD. The amorphous ones were 6 from the NEP fitted to PBEsol. VASP, in r²SCAN+rVV10 without spin, then relaxed each glass's atoms at 0 K. Springs hindered gas molecules from forming while it was hot. The density is an input. So fast a quench leaves far more dangling bonds than a real film has, and the composition may really crystallise or unmix.", "cell": "Number 1 of 6. One cell's values scatter about the glass's.", "atoms_in_the_cell": {"C": 43, "H": 31, "N": 11, "Si": 35}, "structure": {"method": "A learned potential's quench, last relaxed in r²SCAN+rVV10 by our DFT code.", "cubic_cell_side_angstrom": 11.31, "positions_angstrom": {"C": [[4.22, 2.56, 11.18], [1.98, 5.86, 0.69], [4.96, 8.45, 0.74], [9.79, 1.39, 0.45], [2.24, 9.25, 2.75], [3.32, 5.49, 7.04], [8.34, 0.91, 9.02], [11.14, 8.73, 1.49], [7.1, 4.13, 6.17], [7.99, 3.35, 6.81], [11.23, 10.32, 1.24], [8.44, 10.08, 10.89], [8.25, 9.27, 8.16], [8.47, 0.66, 5.23], [0.89, 0.38, 3.87], [5.38, 10.93, 9.91], [7.71, 0.31, 6.48], [10.7, 9.19, 9.82], [6.16, 9.01, 1.54], [2.64, 0.43, 0.89], [7.08, 8.96, 7.56], [3.0, 1.14, 8.85], [10.83, 2.28, 6.67], [1.08, 6.84, 4.26], [8.55, 10.75, 2.41], [4.59, 10.65, 6.94], [8.17, 7.07, 10.3], [3.36, 6.87, 6.35], [2.38, 9.62, 10.18], [4.07, 11.14, 0.95], [10.83, 10.65, 7.12], [9.23, 6.18, 10.94], [11.05, 3.94, 10.57], [6.8, 9.53, 4.66], [0.29, 0.78, 9.86], [2.1, 9.1, 8.73], [1.68, 7.49, 8.67], [2.14, 0.71, 7.61], [1.3, 2.94, 1.14], [10.98, 1.35, 3.43], [3.97, 2.49, 2.83], [0.58, 7.51, 7.48], [2.65, 6.67, 1.32]], "H": [[7.35, 7.31, 10.99], [7.4, 5.04, 5.65], [4.82, 3.45, 0.07], [5.22, 2.46, 7.38], [4.1, 3.57, 2.98], [7.71, 6.6, 9.42], [7.47, 8.72, 5.01], [0.46, 2.72, 6.29], [2.02, 6.47, 3.82], [10.13, 8.33, 1.31], [2.73, 9.56, 3.68], [4.97, 2.06, 2.72], [5.16, 7.48, 0.26], [2.47, 1.27, 6.72], [10.17, 6.71, 11.13], [4.36, 10.85, 1.96], [1.11, 7.4, 9.63], [2.31, 3.78, 4.28], [1.7, 1.0, 4.28], [4.06, 7.87, 4.32], [6.03, 3.91, 6.12], [6.53, 8.06, 7.87], [7.35, 3.85, 9.88], [3.53, 2.06, 3.73], [4.32, 5.25, 7.42], [3.07, 4.7, 6.32], [9.68, 4.61, 2.74], [3.9, 7.57, 7.0], [3.98, 6.74, 5.46], [10.3, 8.55, 4.85], [8.92, 5.78, 0.6]], "N": [[2.48, 4.29, 9.68], [1.32, 3.81, 4.12], [4.53, 7.84, 3.43], [6.93, 1.23, 11.31], [10.59, 4.42, 3.11], [1.9, 9.48, 5.86], [9.84, 5.01, 8.24], [8.27, 3.59, 10.23], [10.69, 5.08, 5.95], [10.9, 9.2, 4.35], [5.71, 1.92, 8.09]], "Si": [[8.97, 10.92, 7.69], [3.53, 8.1, 2.01], [2.84, 10.18, 7.2], [7.21, 11.2, 10.11], [10.03, 1.5, 5.08], [2.01, 0.21, 10.33], [7.69, 9.86, 1.18], [1.51, 10.86, 2.15], [0.61, 8.35, 3.18], [2.06, 5.5, 8.43], [11.27, 2.27, 11.11], [1.68, 7.7, 5.92], [0.4, 3.1, 2.82], [9.78, 3.87, 6.91], [10.27, 10.98, 10.8], [0.2, 5.13, 4.42], [7.99, 10.8, 4.01], [1.3, 4.38, 11.2], [0.29, 0.89, 7.91], [0.66, 9.06, 11.13], [0.42, 10.35, 5.33], [5.91, 8.8, 3.26], [11.21, 5.78, 7.49], [0.22, 9.23, 8.19], [7.4, 1.75, 7.65], [4.75, 0.45, 8.38], [2.96, 2.19, 1.27], [8.38, 1.96, 10.73], [3.29, 2.8, 9.64], [9.61, 4.67, 9.94], [5.25, 0.98, 11.27], [9.99, 0.44, 2.0], [8.91, 8.69, 9.78], [4.22, 9.8, 10.94], [6.28, 10.23, 6.41]]}}, "density": {"method": "It's an input.", "g_per_cm3": 1.93}, "pressure": {"method": "The static pressure at that density, in r²SCAN+rVV10 by our DFT code.", "known_error": "It was within 1.5 GPa of VASP's in 19 films. It depends on the quench, and isn't a prediction of a deposited film's stress.", "gpa": -2.4}, "thermal_conductivity": {"method": "Calculated by the harmonic theory of Allen and Feldman, in r²SCAN+rVV10 without spin, by our plane-wave PAW DFT code. That relaxed the cell's atoms again at its volume, to 0.003 eV/Å, and found its force constants by perturbation theory, at 500 eV and the k-point (¼, ¼, ¼). They were interpolated to 4×4×4 wavevectors, with the long-ranged forces of the Born charges. A mode's diffusivity sums its couplings to the others by the heat flux, and we gave that sum's delta function a Gaussian's standard deviation of 1.8 meV, which is four spacings of the lower half of the modes. The modes have Bose–Einstein statistics, and the structure is frozen at every temperature. Anharmonicity, the long free paths of sound waves, any electrons' heat and a film's interfaces are left out.", "known_error": "It failed its check, and can read far too low. For 17 films of silicon nitride, silicon and carbon at room temperature, it gave a median 0.7 of the measured value, and 0.4 to 1.0 for eight in ten. It told them apart no better than one constant does. Hydrogenated silicon came out at a third of the measured value, and a bulk diamond-like carbon at under a tenth. Three carbon films read 0.8 to 1.5 at room temperature, and 0.4 to 0.9 at 100 K.", "at_300_k_w_per_m_k": 0.758, "along_x_y_and_z_at_300_k_w_per_m_k": [0.738, 0.725, 0.812], "by_temperature_w_per_m_k": {"100 K": 0.327, "150 K": 0.494, "200 K": 0.613, "250 K": 0.698, "300 K": 0.758, "400 K": 0.836, "500 K": 0.88, "600 K": 0.907}}, "dielectric_response": {"method": "Perturbation theory in r²SCAN+rVV10 by our DFT code, on a shifted 2×2×2 mesh, with the ions' part from the harmonic modes at Γ. One soft mode can dominate that part in a cell.", "known_error": "These weren't checked against measurements, and defect levels in a quenched cell's gap can inflate them. In 16 cells the electronic constant was a median 7% above that of a method in VASP, and the static one 11%.", "electronic_dielectric_constant": 4.56, "static_dielectric_constant": 6.53, "mean_born_charges_e": {"C": -1.47, "H": 0.05, "N": -2.24, "Si": 2.46}}, "run_times": ["r²SCAN+rVV10 relaxation, perturbation theory with a field and Allen–Feldman sums in our DFT code (120 atoms): 782 s on 16 vCPUs (AMD EPYC)."]}